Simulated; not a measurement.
{"formula": "ScHfZnIn", "space_group": "P4mm", "property": "Bader charges", "method": {"name": "r²SCAN, with Bader's analysis of the density", "program": "our DFT code", "known_error": "In our tests on over 100 crystals, our DFT code's and VASP's mean charges of an element differed by 0.01 e in the median, and by about 0.3 e at most, in perchlorates, where our DFT code's match a calculation with all the electrons."}, "notes": ["A Bader charge is not an oxidation state: in a salt it's usually smaller, and in an alloy it also counts how the atoms share the space.", "Our own script averages the atoms' charges, and gives any maximum of the density on a bond between two like atoms of a non-metal or metalloid to those atoms.", "Electrons between the atoms, as in an electride, count as an atom's unless the density has a maximum there.", "The values leave out spin–orbit coupling."], "caution": "The crystal's structure or ground state is in some doubt; see the notes after the results.", "structure": {"cell": {"a": 3.163, "c": 7.942}, "sites": [["Sc", "1a", 0, 0, 0], ["Hf", "1a", 0, 0, 0.4574], ["Zn", "1b", 0.5, 0.5, 0.233], ["In", "1b", 0.5, 0.5, 0.7294]], "relaxed_in": "r²SCAN", "starting_structure": "a calculated one from the Alexandria database"}, "values": {"mean_charges_e": {"Sc": 1.33, "Hf": 0.93, "Zn": -1.22, "In": -1.04}, "mean_basin_volumes_Å3": {"Sc": 12.9, "Hf": 17.8, "Zn": 21.7, "In": 27.0}}, "ground_state": {"method": "r²SCAN", "program": "our DFT code", "energy_above_hull_meV_per_atom": 65, "magnetic_order": "ferromagnetic", "kind_of_order_is_decided_in_this_method": false}, "notes_on_the_results": {"notes": ["The remaining notes are on the crystal's structure and ground state.", "The magnetic order is undecided, since the lowest states are too close to rank with confidence. DFT often gives a metal weak moments that the real one lacks, so this one's may not be real."]}, "run_times": {"this_property": ["Our DFT code, r²SCAN single point with Bader charges (4 atoms, 2,700 k-points, spin-polarised): 2.7 min on 4 vCPUs (Intel Xeon)."]}}